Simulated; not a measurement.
{"formula": "Cs2Tb2NpSe6", "space_group": "C2/m", "property": "relaxed structure and formation energy", "method": {"name": "r²SCAN+rVV10", "program": "Our DFT code, and our DFT code for spin–orbit coupling", "known_error": "On compounds of Pa to Cm in our tests, with or without rVV10, it missed over 50 measured formation enthalpies by 0.07 to 0.08 eV per atom and 147 volumes by 2.2% on average."}, "notes": ["A learned potential took the relaxation's first steps, and DFT finished it. No distortion of lower symmetry was looked for, except any that an order of spins or orbitals brings, so the crystal may be unstable against one.", "The values with spin–orbit coupling rest on a further run, with no atom moved and the spins started along c. All the others leave it out. With Pa to Cm we haven't tested the coupling's effect on the formation energy against measurement, and it can differ much between functionals and between programs.", "The hull is built from a list of measured and predicted phases of these elements, in the same method. Most of those were relaxed by a learned potential and then loosely by DFT, which in a few left the potential's cell as it was.", "A label such as Se1 counts that element's sites, in the structure's order.", "Our list of phases has no other structure of this formula, so none was compared.", "Tb is calculated as trivalent, with its 4f electrons held in the core, so their moment and levels are left out. Its PAW file is pslibrary's, regenerated with an added f projector that was set by agreement with VASP.", "A partly filled 5f shell has several states in r²SCAN, and a calculation can end in one that is up to 0.1 eV per atom above the lowest, with another gap and another ranking of the magnetic orders.", "The moments on neptunium are the spins alone, without the orbital moment, which opposes the spin and is usually as large or larger. The real moments on neptunium, and their order, may be quite different, or they may vanish.", "Neptunium has no stable isotope, so this crystal is radioactive.", "With spin–orbit coupling a gap in r²SCAN+rVV10 is usually too narrow, so it needn't be nearer the real one than the gap without.", "r²SCAN+rVV10 can choose the wrong magnetic order, or give one to a crystal that really has none."], "values": {"formation_energy_eV_per_atom": -1.934, "energy_above_hull_meV_per_atom": 1, "band_gap_eV": 1.44, "gap_is_direct": true, "least_direct_gap_eV": 1.44, "density_g_per_cm3": 5.64, "volume_Å3_per_atom": 34.63, "magnetic_order_without_4f_moments": "antiferromagnetic", "kind_of_order_is_decided_in_this_method": true, "net_moment_without_4f_moments_μB_per_formula_unit": 0.0, "formation_energy_with_spin_orbit_eV_per_atom": -1.931, "band_gap_with_spin_orbit_eV": 1.26, "dimensions_of_bonding": 3, "is_polar": false, "nearest_neighbours_Å": {"Np–Se": 2.83, "Tb–Se": 2.88, "Cs–Se": 3.59}, "neighbours": {"Cs": "6 Se (2 at 3.59 and 4 at 3.60 Å)", "Tb": "6 Se at 2.88 Å [TbSe₆ octahedron, angles 86 to 93°]", "Np": "6 Se (4 at 2.83 and 2 at 2.84 Å) [NpSe₆ octahedron]", "Se1": "1 Np at 2.84 Å, 2 Tb at 2.88 Å and 2 Cs at 3.59 Å", "Se2": "1 Np at 2.83 Å, 2 Tb at 2.88 Å and 2 Cs at 3.60 Å"}, "lowest_mixture_of_other_formulas": [{"formula": "CsTbSe2", "space_group": "P6_3/mmc", "share_of_atoms": 0.727, "formation_energy_eV_per_atom": -2.044, "structure_is_by_analogy": true}, {"formula": "NpSe2", "space_group": "Pbcm", "share_of_atoms": 0.273, "formation_energy_eV_per_atom": -1.643, "structure_is_by_analogy": true}], "energy_above_that_mixture_meV_per_atom": 1}, "structure": {"cell": {"a": 7.203, "b": 12.476, "c": 8.826, "beta": 106.13}, "sites": [["Cs", "4g", 0, 0.1687, 0], ["Tb", "4h", 0, 0.3333, 0.5], ["Np", "2c", 0, 0, 0.5], ["Se", "4i", 0.2664, 0, 0.3161], ["Se", "8j", 0.2272, 0.164, 0.6843]], "relaxed_in": "r²SCAN+rVV10", "before_relaxation": {"source": "a calculated one from the Alexandria database", "space_group": "C2/m", "cell": {"a": 7.288, "b": 12.607, "c": 8.939, "beta": 106.17}, "sites": [["Cs", "4g", 0, 0.169, 0], ["Tb", "4h", 0, 0.3333, 0.5], ["Np", "2c", 0, 0, 0.5], ["Se", "4i", 0.2652, 0, 0.3183], ["Se", "8j", 0.2259, 0.1638, 0.6821]]}}, "notes_on_the_results": {"notes": ["Through its 6 Se, Tb shares edges with 3 Tb and 3 Np. Through its 6 Se, Np shares edges with 6 Tb. That count leaves out Cs.", "The formation energy is relative to bcc Cs, hcp Tb (with weak ferromagnetic 5d moments in r²SCAN+rVV10; another order or stacking of that metal may lie slightly lower), α-Np and trigonal Se.", "Formation energies here have false steps from one lanthanide to the next. The energy above the hull mostly cancels these steps. These calculations overstate the lanthanides' contraction. In our r²SCAN tests against measured cells, insulators' volumes were typically 2% too large with Pr or Nd and 1 to 2% too small with Dy to Tm, against 0.5% too large with Y, La or Lu.", "The spins lie 7.2 Å or more apart and hardly couple, so they would be paramagnetic at all but the lowest temperatures.", "Its gap is called direct or indirect in the zone of the magnetic cell, which is twice as large as the crystal's primitive cell and folds its bands. r²SCAN puts the filled 5f levels of neptunium too high and the empty ones too low, so the real gap may be much wider than r²SCAN's.", "The earlier builds can't add it with PAW files that hold 4f electrons in the core. The runs started from the ground state's moments, but not from its filling of the f orbitals, and may have ended in another. The two runs' gaps are 1.33 eV with the coupling and 1.51 eV without it, and the gap that is given adds that change to the ground state's own. The run with the coupling was started afresh, and also from the state without it. The starts ended within 0.1 meV per atom of each other, and the first is given."]}, "run_times": {"relaxation_and_ground_state": ["The learned potential PET-OMat, first guess at the structure, which DFT may not use (11 atoms): 9 s on 4 vCPUs (AMD EPYC).", "Our DFT code, r²SCAN+rVV10 single point, 6 runs (11 atoms, spin-polarised): from 48 s (30 k-points, light settings) to 1.7 min (24 k-points) on 4 vCPUs (Intel Xeon), summing to 6.9 min.", "Our DFT code, r²SCAN+rVV10 single point, 8 runs (spin-polarised): from 51 s (22 atoms, 18 k-points, light settings) to 3.9 min (22 atoms, 12 k-points, light settings) on 16 vCPUs, summing to 12 min.", "Our DFT code, r²SCAN+rVV10 relaxation (11 atoms, 24 k-points, spin-polarised, 5 steps): 2.0 min on 16 vCPUs (Intel Xeon).", "Our DFT code, r²SCAN+rVV10 single point with band energies, 2 runs (22 atoms, 48 k-points, spin-polarised): 2.2 min (bands at 17 k-points) and 3.4 min (bands at 69 k-points) on 16 vCPUs (Intel Xeon).", "Our DFT code, r²SCAN+rVV10 single point with band energies (22 atoms, 8 k-points, bands at 11 k-points, spin-polarised): 30 s on 16 vCPUs (Intel Xeon).", "Our DFT code, r²SCAN+rVV10+SOC single point with band energies, 2 runs (22 atoms, 8 k-points, bands at 11 k-points, with a search for the band edges over many further k-points): 91 s (after an SCF without the coupling) and 99 s on 16 vCPUs (AMD EPYC).", "Together these used 6.8 vCPU-hours."]}}